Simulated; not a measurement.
{"formula": "Ba5Pb2I2", "space_group": "Cmce", "property": "relaxed structure and formation energy", "method": {"name": "r²SCAN+rVV10", "program": "dft"}, "notes": ["A learned potential took the relaxation's first steps, and DFT finished it. No distortion of lower symmetry was looked for, except any that an order of spins or orbitals brings, so the crystal may be unstable against one.", "The hull is built from a list of measured and predicted phases of these elements, in the same method. Most of those were relaxed by a learned potential and then loosely by DFT, which in a few left the potential's cell as it was.", "Without spin–orbit coupling, which lowers free atoms of Tl, Pb, Bi and Po, the cohesive energy is too high.", "A label such as Ba1 counts that element's sites, in the structure's order.", "The formation energy is relative to bcc Ba, fcc Pb and solid I₂.", "Our list of phases has no other structure of this formula, so none was compared.", "Without spin–orbit coupling, the gap in r²SCAN+rVV10 of a compound of Pb, Bi or Po can be far wider than the real one, as it is in PbTe and Bi₂Te₃.", "With spin–orbit coupling a gap in r²SCAN+rVV10 is usually too narrow, so it needn't be nearer the real one than the gap without."], "caution": "Some of these results are doubtful; see the notes after them.", "values": {"formation_energy_eV_per_atom": -1.165, "energy_above_hull_meV_per_atom": 36, "cohesive_energy_eV_per_atom": 3.41, "band_gap_eV": 0.14, "gap_is_direct": true, "least_direct_gap_eV": 0.14, "density_g_per_cm3": 5.43, "volume_Å3_per_atom": 46.07, "magnetic_order": "none", "formation_energy_with_spin_orbit_eV_per_atom": -1.175, "band_gap_with_spin_orbit_eV": 0.0, "states_at_fermi_level_with_spin_orbit_per_eV_per_atom": null, "dimensions_of_bonding": 3, "is_polar": false, "nearest_neighbours_Å": {"Ba–Pb": 3.42, "Ba–I": 3.56}, "neighbours": {"Ba1": "2 I at 3.56 Å and 4 Pb at 3.67 Å", "Ba2": "3 Pb (1 at 3.42, 1 at 3.59 and 1 at 3.61 Å), 3 I (1 at 3.67, 1 at 4.02 and 1 at 4.06 Å) and 1 Ba at 3.93 Å", "Pb": "8 Ba at 3.42 to 3.67 Å", "I": "7 Ba at 3.56 to 4.06 Å"}, "lowest_mixture_of_other_formulas": [{"formula": "Ba3PbI2", "space_group": "Fddd", "share_of_atoms": 0.667, "formation_energy_eV_per_atom": -1.429, "structure_is_by_analogy": true}, {"formula": "Ba2Pb", "space_group": "Pnma", "share_of_atoms": 0.333, "formation_energy_eV_per_atom": -0.746, "structure_is_from": "the Materials Project"}], "energy_above_that_mixture_meV_per_atom": 36}, "structure": {"cell": {"a": 17.429, "b": 9.745, "c": 9.764}, "sites": [["Ba", "4a", 0, 0, 0], ["Ba", "16g", 0.118, 0.144, 0.3589], ["Pb", "8f", 0, 0.1592, 0.6593], ["I", "8d", 0.2041, 0, 0]], "relaxed_in": "r²SCAN+rVV10", "before_relaxation": {"source": "a calculated one from the Alexandria database", "space_group": "Cmce", "cell": {"a": 17.765, "b": 9.894, "c": 9.916}, "sites": [["Ba", "4a", 0, 0, 0], ["Ba", "16g", 0.1171, 0.1452, 0.3579], ["Pb", "8f", 0, 0.1579, 0.6579], ["I", "8d", 0.2044, 0, 0]]}}, "notes_on_the_results": {"notes": ["The values with spin–orbit coupling rest on a further run, with no atom moved. All the others leave it out. Its states at the Fermi level have no value with spin–orbit coupling, since the mesh of k-points doesn't resolve so few.", "With a gap as narrow as this crystal's, r²SCAN+rVV10 can put the wrong valley lowest, as it does in Ge.", "Through its 2 I, Ba1 shares corners with 12 Ba (Ba–I–Ba 68 to 148°). Through its 3 I, Ba2 shares edges with 2 Ba, and corners with 14 Ba (Ba–I–Ba 65 to 148°). That count leaves out Pb.", "The relaxed crystal is itself among the listed phases, one from Alexandria.", "No moments survive from a start with parallel spins.", "The band gap is direct, at Γ.", "With spin–orbit coupling it has no gap, as the valence and conduction bands touch."], "on_the_method": {"known_error": "On compounds with a large volume per atom in our tests, it missed measured formation enthalpies by 0.06 eV per atom and volumes by 1.7% on average. Its competing phases and elements may have used any of our builds. Put on one zero, their energies agreed within 0.13 meV per atom in nine of ten, but about one magnetic run in fifty ended in another state."}}, "run_times": {"relaxation_and_ground_state": ["The learned potential PET-MAD, first guess at the structure, which DFT may not use (18 atoms): 6 s on 4 vCPUs (AMD EPYC).", "r²SCAN+rVV10 single point, 2 runs (18 atoms, 3×3×3 k-mesh, spin-polarised): 16 s (light settings) and 29 s on 16 vCPUs (Intel Xeon).", "r²SCAN+rVV10 single point, 2 runs (18 atoms, 3×3×3 k-mesh): 18 s and 21 s (light settings) on 4 vCPUs (Intel Xeon).", "r²SCAN+rVV10 relaxation, 2 runs (18 atoms, 72 k-points): 26 s (2 steps) and 40 s (6 steps) on 16 vCPUs (Intel Xeon).", "r²SCAN+rVV10 single point with band energies, 3 runs (18 atoms, 36 k-points): from 15 s (bands at 4 k-points) to 44 s (bands at 51 k-points) on 16 vCPUs (Intel Xeon), summing to 77 s.", "r²SCAN+rVV10+SOC single point with band energies, 2 runs (18 atoms, 3×3×3 k-mesh): 24 s (bands at 9 k-points) and 77 s (with a search for the band edges over many further k-points) on 16 vCPUs (Intel Xeon).", "r²SCAN+rVV10+SOC single point with density of states (18 atoms, 3×3×3 k-mesh, 6×6×6 k-mesh for the density of states): 16 min on 16 vCPUs (Intel Xeon).", "Together these used 5.7 vCPU-hours."]}}